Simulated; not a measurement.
{"formula": "LaMnRhP2", "space_group": "I-4m2", "property": "magnetic ground state among collinear orders", "method": {"name": "r²SCAN", "program": "dft", "known_error": "On metals of V to Ni other than oxides and halides in our tests, it told rightly whether a magnet has a net moment or is an antiferromagnet in 82 of 96, made strong magnets' net moments 14% too large on average, and gave moments to 13 of 22 that have no magnetic order. Its competing phases and elements may have used any of our builds. Put on one zero, their energies agreed within 0.13 meV per atom in nine of ten, but about one magnetic run in fifty ended in another state."}, "notes": ["The moments are spins alone, and a site's is that within a sphere whose radius is about 0.4 of its atom's shortest bond.", "Plain r²SCAN's moments in the antiferromagnetic metals that we tested were about right where the measured ones are large, but 1 to 2 μB too high where those are about 2 μB or less. Plain r²SCAN also gives moments, small or large, to many metals that have no magnetic order."], "caution": "Some of these results are doubtful; see the notes after them.", "structure": {"cell": {"a": 3.95, "c": 11.455}, "sites": [["La", "2a", 0, 0, 0], ["Mn", "2c", 0, 0.5, 0.25], ["Rh", "2d", 0, 0.5, 0.75], ["P", "4e", 0, 0, 0.3659]], "relaxed_in": "r²SCAN", "starting_structure": "a calculated one from the Alexandria database"}, "values": {"magnetic_order": "antiferromagnetic", "kind_of_order_is_decided_in_this_method": true, "net_moment_μB_per_formula_unit": 0.0, "site_moments_μB": {"Mn": [3.34, -3.34], "P": [0.04, -0.04, 0.0]}, "list_of_orders": [{"order": "the ground state's order (spins opposed in 3/4 of the Mn–Mn pairs at 3.96 Å and half at 6.38 Å)", "energy_meV_per_magnetic_atom": -74}, {"order": "spins opposed in all of the Mn–Mn pairs at 3.96 Å and half at 6.38 Å", "energy_meV_per_magnetic_atom": -73}, {"order": "spins opposed in half of the Mn–Mn pairs at 3.96 Å and half at 6.38 Å", "energy_meV_per_magnetic_atom": -71}, {"order": "parallel spins", "energy_meV_per_magnetic_atom": 0}]}, "ground_state": {"method": "r²SCAN", "program": "dft", "energy_above_hull_meV_per_atom": 70}, "notes_on_the_results": {"notes": ["By their coarse meshes of k-points, the list's energies can be several meV off.", "Spins are opposed in 3/4 of the Mn–Mn pairs at 3.95 Å and in half at 5.59 Å.", "This is the lowest state found from five collinear starts. The list's distances and energies, per Mn, are from rougher runs with fewer k-points, on the structure relaxed from parallel spins. With the two compared states relaxed and with the full k-points, this state lies 81 meV per Mn below parallel spins. The list leaves out further states, from +34 up.", "In its magnetic order, a distortion shifts atoms by up to 0.06 Å, which is averaged out in the structure that is given."]}}